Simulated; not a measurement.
{"formula": "GaTe", "space_group": "C2/m", "property": "point defect", "of": {"defect": "O on Te's site", "site": ["Te", "4i", 0.3395, 0, 0.3249]}, "method": {"name": "HSE06 supercell at one k-point, with the atoms held where r²SCAN+rVV10 left them after a search in PBEsol, and corrected for its size", "program": "VASP 6.6.1, with our DFT code for the band gap and the permittivities, and pydefect 0.10.1 for the correction", "known_error": "This sort of defect wasn't checked systematically, but donors' levels deeper than 0.1 eV were 0.3 eV from measured ones on average, and anion vacancies' 0.5 eV."}, "notes": ["Charges from +2 to −2 were calculated, in a supercell of 48 atoms whose images lie 10.7 Å apart. There, at one mean-value k-point, away from Γ, VASP relaxed 16 defect structures with PBEsol, and then, with r²SCAN+rVV10, the best at each charge that the defect held. A relaxation stops, often at its first step in the second functional, once it is predicted to gain under 4 meV more in the first or 8 meV in the second, and that gain is counted. One that runs out of steps may have up to 50 meV left. The size correction (after Kumagai and Oba) uses a static permittivity of 7.7 to 12.3 by axis. Of three sites it is on the one that is lowest at a charge of 0, by 0.10 and 0.21 eV in PBEsol. Its other charges were started only there, and on another site its levels may differ.", "An electron that might trap itself beside it wasn't sought. Only the nearest neighbours are listed, so longer bonds may be left out.", "The remaining notes are on the crystal's structure and ground state.", "The gap in r²SCAN+rVV10 is typically 20 to 30% too narrow, by our tests."], "caution": "Some of these results are doubtful; see the notes after them.", "values": {"host_band_gap_eV": 1.68, "stable_charges": [0, -2], "further_charges_may_be_stable": true, "transition_levels": [{"charges": "0/-2", "above_valence_band_eV": 1.58, "below_conduction_band_eV": 0.11}]}, "structure": {"cell": {"a": 17.595, "b": 4.084, "c": 10.543, "beta": 105.3}, "sites": [["Ga", "4i", 0.0629, 0, 0.0824], ["Ga", "4i", 0.2604, 0, 0.6986], ["Ga", "4i", 0.3623, 0, 0.583], ["Te", "4i", 0.0409, 0, 0.3253], ["Te", "4i", 0.3395, 0, 0.3249], ["Te", "4i", 0.345, 0, 0.9482]], "relaxed_in": "r²SCAN+rVV10", "starting_structure": "a measured one from the Crystallography Open Database"}, "ground_state": {"method": "r²SCAN+rVV10", "program": "our DFT code", "energy_above_hull_meV_per_atom": 0, "magnetic_order": "none"}, "notes_on_the_results": {"notes": ["VASP then ran HSE06 on three of the defect's structures and on the perfect cell, with the atoms held. Those are the states that were stable in r²SCAN or might become so, and the hybrid hasn't tested any other charge. The valence-band top is the perfect cell's highest level, moved by r²SCAN's step from its k-point to the true top, and the gap of 1.7 eV is HSE06's by our DFT code. These values leave out spin–orbit coupling, which narrows the ground state's gap by 0.05 eV.", "As the Fermi level rises through the gap, the defect's charge goes from 0 to −2. (0/−2) lies 1.58 eV above the valence-band top and 0.11 eV below the conduction-band bottom. It takes more than one electron at once, but there the charge −1 lies 0.01 eV higher, so near that a negative U isn't shown. No positive state was found to be stable in the gap.", "Counting from the valence-band top, the study from r²SCAN+rVV10's energies, in the same gap, has (0/−2) at 1.47 eV.", "At a charge of 0, it has 3 Ga at 1.97 to 1.99 Å, where Te had 3 Ga at 2.66 Å, and lies 1.0 Å off the site. At a charge of −2, it has 3 Ga at 1.90 to 2.13 Å, where Te had 3 Ga at 2.66 Å, and lies 1.0 Å off the site, and one Ga atom has moved 1.4 Å towards the defect's site.", "That near the conduction-band bottom, and at so high a charge, (0/−2) may not lie in the gap at all, given the error of the correction for the cell's size."]}, "run_times": {"this_property": ["Our DFT code, r²SCAN single point, 2 runs (12 atoms): 7 s (36 k-points) and 12 s (120 k-points) on 4 vCPUs (AMD EPYC).", "Our DFT code, r²SCAN single point with band energies (12 atoms, 36 k-points, bands at 63 k-points): 13 s on 16 vCPUs (AMD EPYC).", "Our DFT code, r²SCAN single point with band energies, 4 runs (12 atoms): from 7 s (36 k-points, bands at 11 k-points) to 15 s (60 k-points, bands at 4 k-points) on 4 vCPUs (AMD EPYC), summing to 44 s.", "Our DFT code, HSE06 single point with band energies (12 atoms, 60 k-points, bands at 5 k-points): 2.7 min on 32 vCPUs (AMD EPYC).", "Our DFT code, r²SCAN DFPT Γ-point phonons, permittivity and Born charges with their ground state (12 atoms, 60 k-points, further k-points of its own for the field's response): 3.0 min on 16 vCPUs (AMD EPYC).", "pydefect, finite-size charge corrections, 17 runs: 2 to 4 s each on 4 vCPUs, summing to 44 s.", "Its runs, timed or not, include those on the perfect crystal, and the semilocal search for the defect's structures."]}}